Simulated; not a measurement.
{"formula": "Rb2KScF6", "space_group": "Fm-3m", "property": "effective masses", "method": {"name": "r²SCAN without spin–orbit coupling or phonons, as the bare bands' conductivity masses, averaged over each edge's carriers at 300 K", "program": "The DFT code and BoltzTraP2 26.3.1", "known_error": "We have no test on bands as narrow as its holes', whose masses depend strongly on the functional, and whose real carriers often hop as small polarons, while in our tests the electrons' masses of 12 semiconductors were 8% off HSE06's."}, "notes": ["The distance to the next band is the least at one k-point, among the states within 0.1 eV of the edge.", "The remaining notes are on the crystal's structure and ground state.", "A real form can lie above another if it is made at high pressure or temperature. DFT can also misrank two forms, as r²SCAN puts rutile above anatase, and hcp Co above bcc.", "The gap of a halide in r²SCAN is typically 25 to 35% too narrow, by our tests."], "values": {"electron_mass_mₑ": 0.54, "electron_density_of_states_mass_mₑ": 0.53, "effective_density_of_conduction_states_at_300_K_per_cm3": 9.7e+18, "conduction_bottom_at": "Γ", "distance_to_the_next_conduction_band_eV": 0.48, "hole_mass_mₑ": 9.2, "hole_density_of_states_mass_mₑ": 24, "effective_density_of_valence_states_at_300_K_per_cm3": 3e+21, "valence_top_at": "Γ", "distance_to_the_next_valence_band_eV": 0.0}, "structure": {"cell": {"a": 9.021}, "sites": [["Rb", "8c", 0.25, 0.25, 0.25], ["K", "4a", 0, 0, 0], ["Sc", "4b", 0.5, 0.5, 0.5], ["F", "24e", 0.2771, 0, 0]], "relaxed_in": "r²SCAN", "starting_structure": "a measured one from the Crystallography Open Database"}, "ground_state": {"method": "r²SCAN", "program": "dft", "energy_above_hull_meV_per_atom": 10, "magnetic_order": "none"}, "notes_on_the_results": {"notes": ["Three bands meet at the valence top, to within 5 meV.", "The remaining notes are on the crystal's structure and ground state.", "The crystal lies 10 meV per atom above another structure of this formula, a measured one (COD 4030834) in space group P2_1/c."]}, "run_times": {"this_property": ["r²SCAN single point with band energies, 3 runs (10 atoms, 4×4×4 k-mesh): from 8 s (bands at 20 k-points) to 16 s (bands at 105 k-points) on 4 vCPUs (AMD EPYC), summing to 35 s.", "r²SCAN single point with band energies, 2 runs (10 atoms, 4×4×4 k-mesh, bands at 320 k-points): 8 to 13 s each on 16 vCPUs (AMD EPYC).", "BoltzTraP2, band interpolation and Boltzmann transport (10 atoms, 10 bands, 151 irreducible k-points): 7 s on 4 vCPUs (AMD EPYC).", "Together these used 8.4 vCPU-minutes."]}}